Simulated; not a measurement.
{"formula": "BaFeTeO6", "space_group": "P312", "property": "infrared spectrum", "method": {"name": "r²SCAN+U (U = 2.5 eV on Fe), from the harmonic vibrations at Γ and the Born charges, with those charges from Berry phases, and with the electronic permittivity in HSE06", "program": "dft", "known_error": "In our tests of r²SCAN on 200 measured infrared and Raman lines of 41 crystals, half of the frequencies were within 1.6% and nine in ten within 7%, soft ones worst, but no intensity was compared with a measurement; none of those tests was on a magnet."}, "notes": ["In our tests HSE06's electronic permittivity was 5% below the measured one in MnO, and 7 to 25% below PBEsol+U's in four oxides.", "By symmetry, the optical modes are 3A1, seen in Raman spectra alone; 5A2, seen in infrared spectra alone; and 8E, seen in both Raman and infrared spectra.", "Only a few kinds of bond are examined in naming a mode's motion, so it may also stretch others.", "The magnetic order has less symmetry than the atoms, and the modes are averaged over its domains, so any splitting that it causes is left out.", "The lines are at their harmonic, transverse frequencies. Stability away from Γ wasn't calculated. Intensities are areas, averaged over directions and for a mole of the formula as it's written. A relative one has the largest as 100, and is null where symmetry forbids the line. Brackets give the direction of the field that is absorbed. Only the main shares of the kinetic energy are given.", "The values leave out spin–orbit coupling.", "The remaining notes are on the crystal's structure and ground state.", "In our tests on oxides, the gap in r²SCAN with a U missed measured ones by 0.5 eV on average, and was about as often too wide as too narrow.", "r²SCAN+U can choose the wrong magnetic order, or give one to a crystal that really has none."], "caution": "The crystal's structure or ground state is in some doubt; see the notes after the results.", "values": {"infrared_active_lines": 13, "strongest_line_cm-1": 464, "its_intensity_km_per_mol": 3308, "total_intensity_km_per_mol": 6468, "highest_polar_longitudinal_frequency_cm-1": 697, "lines": [{"frequency_cm-1": 93, "symmetry": "E (⊥ c)", "relative_intensity": 5, "raman_active": true, "kinetic_energy": "Ba 66%"}, {"frequency_cm-1": 117, "symmetry": "A2 (∥ c)", "relative_intensity": 4, "raman_active": false, "kinetic_energy": "Ba 59%, O 27%"}, {"frequency_cm-1": 187, "symmetry": "A2 (∥ c)", "relative_intensity": 0, "raman_active": false, "kinetic_energy": "Fe 52%, Te 39%"}, {"frequency_cm-1": 200, "symmetry": "E (⊥ c)", "relative_intensity": 0, "raman_active": true, "kinetic_energy": "O 98%"}, {"frequency_cm-1": 244, "symmetry": "A2 (∥ c)", "relative_intensity": 1, "raman_active": false, "kinetic_energy": "O 80%"}, {"frequency_cm-1": 268, "symmetry": "E (⊥ c)", "relative_intensity": 46, "raman_active": true, "kinetic_energy": "O 83%"}, {"frequency_cm-1": 276, "symmetry": "A1", "relative_intensity": null, "raman_active": true, "kinetic_energy": "O 100%"}, {"frequency_cm-1": 353, "symmetry": "E (⊥ c)", "relative_intensity": 0, "raman_active": true, "kinetic_energy": "Fe 61%, Te 29%"}, {"frequency_cm-1": 408, "symmetry": "E (⊥ c)", "relative_intensity": 8, "raman_active": true, "kinetic_energy": "O 95%", "motion": "stretches Fe–O"}, {"frequency_cm-1": 464, "symmetry": "E (⊥ c)", "relative_intensity": 100, "raman_active": true, "kinetic_energy": "O 86%", "motion": "stretches Fe–O"}, {"frequency_cm-1": 542, "symmetry": "A2 (∥ c)", "relative_intensity": 13, "raman_active": false, "kinetic_energy": "O 76%, Fe 20%", "motion": "stretches Fe–O"}, {"frequency_cm-1": 560, "symmetry": "E (⊥ c)", "relative_intensity": 1, "raman_active": true, "kinetic_energy": "O 99%", "motion": "stretches Te–O"}, {"frequency_cm-1": 586, "symmetry": "A1", "relative_intensity": null, "raman_active": true, "kinetic_energy": "O 100%", "motion": "stretches Fe–O"}, {"frequency_cm-1": 617, "symmetry": "A2 (∥ c)", "relative_intensity": 10, "raman_active": false, "kinetic_energy": "O 84%", "motion": "stretches Te–O"}, {"frequency_cm-1": 675, "symmetry": "E (⊥ c)", "relative_intensity": 8, "raman_active": true, "kinetic_energy": "O 94%", "motion": "stretches Te–O"}, {"frequency_cm-1": 687, "symmetry": "A1", "relative_intensity": null, "raman_active": true, "kinetic_energy": "O 100%", "motion": "stretches Te–O"}]}, "structure": {"cell": {"a": 5.182, "c": 5.787}, "sites": [["Ba", "1a", 0, 0, 0], ["Fe", "1d", "1/3", "2/3", 0.5], ["Te", "1f", "2/3", "1/3", 0.5], ["O", "6l", -0.0037, 0.3862, 0.6893]], "relaxed_in": "r²SCAN+U (U = 2.5 eV on Fe)", "starting_structure": "a calculated one from the Alexandria database"}, "ground_state": {"method": "r²SCAN+U", "program": "dft", "energy_above_hull_meV_per_atom": 13, "magnetic_order": "ferromagnetic", "kind_of_order_is_decided_in_this_method": false}, "notes_on_the_results": {"notes": ["The Born charges, as means over directions and each element's atoms, are 2.95 for Ba, 3.42 for Fe, 5.20 for Te and −1.93 for O. A line's dipole needn't follow from the mean Born charges, since their principal values run from 2.52 to 3.82 for Ba, from 1.86 to 4.21 for Fe, from 2.17 to 6.71 for Te and from −3.04 to −1.03 for O.", "The remaining notes are on the crystal's structure and ground state.", "The magnetic order is undecided, since the lowest states are too close to rank with confidence.", "A distortion to a lower symmetry strains the crystal by up to 2.6% and shifts atoms by up to 0.08 Å, which is averaged out in the structure that is given."]}, "run_times": {"this_property": ["r²SCAN+U finite-difference Γ-point phonons with their ground state (9 atoms, 300 k-points, spin-polarised): 4.2 min on 16 vCPUs (AMD EPYC).", "r²SCAN+U single point with Berry-phase polarisation, 28 runs (9 atoms, 448 k-points, spin-polarised): 15 to 29 s each on 16 vCPUs (AMD EPYC), summing to 11 min.", "HSE06 single point (9 atoms, 60 k-points, spin-polarised): 2.9 min on 16 vCPUs (AMD EPYC).", "HSE06 DFPT permittivity and Born charges with their ground state (9 atoms, 60 k-points, further k-points of its own for the field's response, spin-polarised): 4.7 min on 32 vCPUs (AMD EPYC).", "Together these used 7.4 vCPU-hours."]}}